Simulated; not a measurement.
{"formula": "PdAu7In4", "space_group": "P-1", "property": "electric field gradients and quadrupole couplings", "method": {"name": "r²SCAN", "program": "our DFT code", "known_error": "These runs use's own PAW data, which differ from the ground state's."}, "notes": ["The gradients are for atoms at rest. Vzz is the tensor's principal value of largest size. A coupling is the size of eQVzz/h, for the isotope's tabulated quadrupole moment Q (Stone, IAEA, INDC(NDS)-0833, 2021). A site's number counts its element's sites in the structure's order.", "Spin–orbit coupling is left out, which can move the gradients at and beside Au and In. In our tests it moved some heavy elements' by next to nothing, and Bi's in Bi₂Se₃ by over half.", "At Pd, In1 and In2, a coarser mesh of k-points may change the gradient by up to a quarter, or by 0.04 × 10²¹ V/m² where it is small."], "caution": "Some of these results are doubtful; see the notes after them.", "values": {"sites": {"Pd": {"Vzz_1e21_V_per_m2": -4.59, "asymmetry": 0.38, "isotope": "105Pd", "quadrupole_coupling_size_MHz": 73.2, "highest_NQR_line_MHz": 21.4}, "Au1": {"Vzz_1e21_V_per_m2": -16.1, "asymmetry": 0.96, "Vzz_axis": "towards a neighbouring Pd", "isotope": "197Au", "quadrupole_coupling_size_MHz": 213, "highest_NQR_line_MHz": 122}, "Au2": {"Vzz_1e21_V_per_m2": -14.0, "asymmetry": 0.66, "Vzz_axis": "at 40° to its shortest bond (to In)", "isotope": "197Au", "quadrupole_coupling_size_MHz": 185, "highest_NQR_line_MHz": 98.9}, "Au3": {"Vzz_1e21_V_per_m2": 17.5, "asymmetry": 0.97, "isotope": "197Au", "quadrupole_coupling_size_MHz": 232, "highest_NQR_line_MHz": 133}, "Au4": {"Vzz_1e21_V_per_m2": 6.15, "asymmetry": 0.94, "Vzz_axis": "at 61° to its shortest bond (to Au)", "isotope": "197Au", "quadrupole_coupling_size_MHz": 81.4, "highest_NQR_line_MHz": 46.3}, "In1": {"Vzz_1e21_V_per_m2": 11.5, "asymmetry": 0.72, "isotope": "115In", "quadrupole_coupling_size_MHz": 214, "highest_NQR_line_MHz": 34.1}, "In2": {"Vzz_1e21_V_per_m2": -10.4, "asymmetry": 0.86, "isotope": "115In", "quadrupole_coupling_size_MHz": 194, "highest_NQR_line_MHz": 30.3}}}, "structure": {"cell": {"a": 5.679, "b": 7.139, "c": 7.231, "alpha": 121.39, "beta": 105.06, "gamma": 88.43}, "sites": [["Pd", "1a", 0, 0, 0], ["Au", "1d", 0.5, 0, 0], ["Au", "2i", 0.232, 0.5681, 0.8186], ["Au", "2i", 0.2329, 0.8492, 0.2795], ["Au", "2i", 0.4394, 0.2829, 0.4561], ["In", "2i", 0.0709, 0.7964, 0.5798], ["In", "2i", 0.246, 0.3813, 0.0872]], "relaxed_in": "r²SCAN", "starting_structure": "a calculated one from the Alexandria database"}, "ground_state": {"method": "r²SCAN", "program": "our DFT code", "energy_above_hull_meV_per_atom": 26, "magnetic_order": "none"}, "notes_on_the_results": {"notes": ["At Au4, a coarser mesh of k-points changes the gradient by 9%.", "By Löwdin's projections in our DFT code, Au1's d orbitals hold 9.72 electrons, and dxy + dx²−y² − (dxz + dyz)/2 − dz² is 0.00, with z along the axis of Vzz; Au2's d orbitals hold 9.69 electrons, and dxy + dx²−y² − (dxz + dyz)/2 − dz² is −0.02, with z along the axis of Vzz; Au3's d orbitals hold 9.70 electrons, and dxy + dx²−y² − (dxz + dyz)/2 − dz² is −0.03, with z along the axis of Vzz. These counts move charge from anions to cations, so they compare only between sites with like neighbours, and to about 0.03 electron. A positive imbalance makes Vzz more positive, but uneven p orbitals, which aren't counted, often outweigh it.", "The gradient at Pd is what is left of large parts that cancel. In our repeats of gradients over 0.3 × 10²¹ V/m² that passed our other checks, our DFT code's and VASP's sizes differed by over a quarter at 3 of 36 sites of Pd.", "The gradient at Au1, Au2, Au3 and Au4 is less sure than the known error says. Those of linear gold(I) were 11 to 38% too small, and those of square-planar gold(III) up to 1.9 mm/s off, most of all where the measured one is near zero.", "Where the asymmetry is near 1, Vzz's sign and axis say little."]}, "run_times": {"this_property": ["Our DFT code, r²SCAN single point with electric field gradients (12 atoms, 792 k-points): 38 s on 16 vCPUs (Intel Xeon).", "Our DFT code, r²SCAN single point with electric field gradients on a coarser k-mesh as a check (12 atoms, 392 k-points): 24 s on 16 vCPUs (Intel Xeon).", "Our DFT code, r²SCAN single point (12 atoms, 392 k-points): 37 s on 16 vCPUs (AMD EPYC).", "Together these used 26 vCPU-minutes."]}}